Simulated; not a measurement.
{"formula": "CaCuGeO4·H2O", "space_group": "P2_1/c", "property": "band gap and magnetic moments under pressure", "method": {"name": "r²SCAN, from cells of slightly less and more volume with the shape and atoms relaxed, at 0 K", "program": "dft", "known_error": "In our tests of r²SCAN on nine mostly stiff crystals without moments, the gap's dE/d ln V was on average 1.0 eV from the measured one and its dE/dP 7 meV per GPa, though a soft crystal's error per GPa can be many times that, and those tests say nothing of a magnet's slopes."}, "notes": ["The remaining notes are on the crystal's structure and ground state.", "r²SCAN can choose the wrong magnetic order, or give one to a crystal that really has none."], "caution": "Some of these results are doubtful; see the notes after them.", "values": {"gap_slope_with_pressure_meV_per_GPa": 10.5, "gap_slope_with_log_volume_eV": -0.88, "least_direct_gap_slope_with_log_volume_eV": -1.26, "log_moment_slope_with_log_volume": -0.05, "hydrostatic_bulk_modulus_GPa": 83.8}, "structure": {"cell": {"a": 5.138, "b": 16.113, "c": 5.491, "beta": 102.44}, "sites": [["Ca", "4e", 0.1508, 0.1773, 0.3428], ["Cu", "2a", 0, 0, 0], ["Cu", "2d", 0.5, 0, 0.5], ["Ge", "4e", 0.4853, 0.1116, 0.9667], ["O", "4e", 0.138, 0.7085, 0.8699], ["O", "4e", 0.1642, 0.6053, 0.4692], ["O", "4e", 0.3394, 0.0487, 0.1725], ["O", "4e", 0.3422, 0.0865, 0.6563], ["O", "4e", 0.4001, 0.2115, 0.0433], ["H", "4e", 0.1367, 0.6677, 0.7359], ["H", "4e", 0.3189, 0.736, 0.9041]], "relaxed_in": "r²SCAN", "starting_structure": "a calculated one from the Materials Project"}, "ground_state": {"method": "r²SCAN", "program": "dft", "energy_above_hull_meV_per_atom": 0, "band_gap_eV": 1.78, "magnetic_order": "antiferromagnetic"}, "notes_on_the_results": {"notes": ["With 2% less and more volume (steps of 0.02 in ln V), and the shape and atoms relaxed, in the same magnetic order, the pressure changes by +1.75 and −1.61 GPa, which is a bulk modulus of 83.8 GPa. Each 1% of volume changes a by 0.41%, b by 0.38% and c by 0.24%, and the angles too.", "The r²SCAN gap changes by +16 meV when squeezed and by −19 meV when stretched, so dE/d ln V is −0.88 eV and dE/dP is 10.5 meV per GPa.", "The least direct gap changes by +24 meV when squeezed and by −26 meV when stretched, so its dE/d ln V is −1.26 eV and its dE/dP is 15.1 meV per GPa.", "The integral of the spin density's size, which is 0.10 μB per atom, changes by +0.10% when squeezed and by −0.12% when stretched, so d ln m/d ln V is −0.05.", "A slope of under 1 eV in the volume is within the method's error, so even its sign is unsure.", "The remaining notes are on the crystal's structure and ground state.", "Without a U, the gap in r²SCAN of a compound with moments on an open d shell can be several times too narrow."]}, "run_times": {"this_property": ["r²SCAN relaxation in a fixed cell, 7 runs (80 atoms, 48 k-points, spin-polarised): from 3.0 min (2 steps) to 10 min (5 steps) on 16 vCPUs, summing to 37 min.", "r²SCAN single point with band energies, 3 runs (80 atoms, 48 k-points, bands at 47 k-points, spin-polarised): 7.5 to 9.8 min each on 16 vCPUs (Intel Xeon), summing to 25 min.", "Together these used 17 vCPU-hours."]}}